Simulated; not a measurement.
{"formula": "C4H12AlLi", "space_group": "P2_1/c", "property": "electric field gradients and quadrupole couplings", "method": {"name": "r²SCAN+rVV10", "program": "dft", "known_error": "In our tests on 74 crystals, 83 quadrupole couplings of various elements lay typically 10% from the measured ones, and within 25% four times in five, though small ones can be far off."}, "notes": ["The gradients are for atoms at rest. Vzz is the tensor's principal value of largest size. A coupling is the size of eQVzz/h, for the isotope's tabulated quadrupole moment Q (Stone, IAEA, INDC(NDS)-0833, 2021). A site's number counts its element's sites in the structure's order.", "Our tests had no ²H. Where water or a CH₃, NH₃ or NH₄ group turns, a measured coupling is an average, and can be far smaller.", "The remaining notes are on the crystal's structure and ground state.", "The gap in r²SCAN+rVV10 is typically 20 to 30% too narrow, by our tests."], "structure": {"cell": {"a": 6.199, "b": 11.378, "c": 10.473, "beta": 117.81}, "sites": [["Li", "4e", 0.1671, 0.0651, 0.2731], ["Al", "4e", 0.2046, 0.6929, 0.254], ["C", "4e", 0.0949, 0.1558, 0.4363], ["C", "4e", 0.1968, 0.6337, 0.7849], ["C", "4e", 0.201, 0.6027, 0.4203], ["C", "4e", 0.5048, 0.6429, 0.241], ["H", "4e", 0.0306, 0.6096, 0.791], ["H", "4e", 0.0482, 0.6082, 0.4458], ["H", "4e", 0.0421, 0.1931, 0.5142], ["H", "4e", 0.1424, 0.0642, 0.4724], ["H", "4e", 0.1976, 0.5926, 0.6903], ["H", "4e", 0.2498, 0.5096, 0.4248], ["H", "4e", 0.2648, 0.2015, 0.4584], ["H", "4e", 0.3578, 0.6052, 0.8831], ["H", "4e", 0.3528, 0.6434, 0.5144], ["H", "4e", 0.388, 0.0859, 0.1663], ["H", "4e", 0.4479, 0.5934, 0.1404], ["H", "4e", 0.6148, 0.7189, 0.2428]], "relaxed_in": "r²SCAN+rVV10", "starting_structure": "a measured one from the Crystallography Open Database"}, "values": {"sites": {"Li": {"Vzz_1e21_V_per_m2": 0.087, "asymmetry": 0.79, "isotope": "7Li", "quadrupole_coupling_size_MHz": 0.084, "highest_NQR_line_MHz": 0.046}, "Al": {"Vzz_1e21_V_per_m2": 0.84, "asymmetry": 0.43, "Vzz_axis": "at 83° to its shortest bond (to C)", "isotope": "27Al", "quadrupole_coupling_size_MHz": 2.97, "highest_NQR_line_MHz": 0.862}, "C1": {"Vzz_1e21_V_per_m2": -2.3, "asymmetry": 0.13}, "C2": {"Vzz_1e21_V_per_m2": -2.6, "asymmetry": 0.03}, "C3": {"Vzz_1e21_V_per_m2": -2.31, "asymmetry": 0.16}, "C4": {"Vzz_1e21_V_per_m2": -2.52, "asymmetry": 0.08}, "H1": {"Vzz_1e21_V_per_m2": 2.85, "asymmetry": 0.05, "isotope": "2H", "quadrupole_coupling_size_MHz": 0.197, "highest_NQR_line_MHz": 0.15}, "H2": {"Vzz_1e21_V_per_m2": 2.8, "asymmetry": 0.08, "isotope": "2H", "quadrupole_coupling_size_MHz": 0.193, "highest_NQR_line_MHz": 0.149}, "H3": {"Vzz_1e21_V_per_m2": 2.87, "asymmetry": 0.06, "isotope": "2H", "quadrupole_coupling_size_MHz": 0.198, "highest_NQR_line_MHz": 0.152}, "H4": {"Vzz_1e21_V_per_m2": 2.79, "asymmetry": 0.08, "isotope": "2H", "quadrupole_coupling_size_MHz": 0.193, "highest_NQR_line_MHz": 0.149}, "H5": {"Vzz_1e21_V_per_m2": 2.8, "asymmetry": 0.02, "isotope": "2H", "quadrupole_coupling_size_MHz": 0.194, "highest_NQR_line_MHz": 0.146}, "H6": {"Vzz_1e21_V_per_m2": 2.85, "asymmetry": 0.06, "isotope": "2H", "quadrupole_coupling_size_MHz": 0.197, "highest_NQR_line_MHz": 0.151}, "H7": {"Vzz_1e21_V_per_m2": 2.84, "asymmetry": 0.07, "isotope": "2H", "quadrupole_coupling_size_MHz": 0.196, "highest_NQR_line_MHz": 0.151}, "H8": {"Vzz_1e21_V_per_m2": 2.88, "asymmetry": 0.06, "isotope": "2H", "quadrupole_coupling_size_MHz": 0.199, "highest_NQR_line_MHz": 0.152}, "H9": {"Vzz_1e21_V_per_m2": 2.86, "asymmetry": 0.06, "isotope": "2H", "quadrupole_coupling_size_MHz": 0.197, "highest_NQR_line_MHz": 0.151}, "H10": {"Vzz_1e21_V_per_m2": 2.82, "asymmetry": 0.04, "isotope": "2H", "quadrupole_coupling_size_MHz": 0.195, "highest_NQR_line_MHz": 0.148}, "H11": {"Vzz_1e21_V_per_m2": 2.85, "asymmetry": 0.04, "isotope": "2H", "quadrupole_coupling_size_MHz": 0.197, "highest_NQR_line_MHz": 0.149}, "H12": {"Vzz_1e21_V_per_m2": 2.86, "asymmetry": 0.06, "isotope": "2H", "quadrupole_coupling_size_MHz": 0.198, "highest_NQR_line_MHz": 0.151}}}, "ground_state": {"method": "r²SCAN+rVV10", "program": "dft", "energy_above_hull_meV_per_atom": 45, "magnetic_order": "none"}, "notes_on_the_results": {"notes": ["By Löwdin's projections, Al's p orbital along the axis of Vzz holds 0.42 electrons, and the two across it 0.47 each on average. These counts move charge from anions to cations, so they compare only between sites with like neighbours, and to about 0.03 electron. In our tests an imbalance of under 0.2 electron followed the gradient poorly.", "The remaining notes are on the crystal's structure and ground state.", "Its volume ends 7% smaller than in the measured structure from which it began. The calculation leaves out thermal and zero-point expansion."]}, "run_times": {"this_property": ["r²SCAN+rVV10 single point with electric field gradients (72 atoms, 60 k-points): 18 s on 16 vCPUs (AMD EPYC).", "r²SCAN+rVV10 single point (72 atoms, 60 k-points): 42 s on 16 vCPUs (Intel Xeon).", "Together these used 16 vCPU-minutes."]}}